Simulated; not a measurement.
{"formula": "SrPdZn2Al", "space_group": "Imm2", "property": "electric field gradients and quadrupole couplings", "method": {"name": "r²SCAN", "program": "our DFT code", "known_error": "In our tests on 74 crystals, 83 quadrupole couplings of various elements lay typically 10% from the measured ones, and within 25% four times in five, though small ones can be far off."}, "notes": ["The gradients are for atoms at rest. Vzz is the tensor's principal value of largest size. A coupling is the size of eQVzz/h, for the isotope's tabulated quadrupole moment Q (Stone, IAEA, INDC(NDS)-0833, 2021). A site's number counts its element's sites in the structure's order.", "The gradient at Pd is what is left of large parts that cancel. In our repeats of gradients over 0.3 × 10²¹ V/m² that passed our other checks, our DFT code's and VASP's sizes differed by over a quarter at 3 of 36 sites of Pd and 12 of 55 of Pt."], "caution": "Some of these results are doubtful; see the notes after them.", "structure": {"cell": {"a": 4.217, "b": 4.367, "c": 10.964}, "sites": [["Sr", "2a", 0, 0, 0], ["Pd", "2a", 0, 0, 0.3769], ["Zn", "2a", 0, 0, 0.6148], ["Zn", "2b", 0, 0.5, 0.2508], ["Al", "2b", 0, 0.5, 0.753]], "relaxed_in": "r²SCAN", "starting_structure": "a calculated one from the Alexandria database"}, "values": {"sites": {"Sr": {"Vzz_1e21_V_per_m2": 3.32, "asymmetry": 0.46, "isotope": "87Sr", "quadrupole_coupling_size_MHz": 24.5, "highest_NQR_line_MHz": 4.01}, "Pd": {"Vzz_1e21_V_per_m2": -2.92, "asymmetry": 0.35, "isotope": "105Pd", "quadrupole_coupling_size_MHz": 46.6, "highest_NQR_line_MHz": 13.7}, "Zn1": {"Vzz_1e21_V_per_m2": 3.16, "asymmetry": 0.22, "isotope": "67Zn", "quadrupole_coupling_size_MHz": 9.31, "highest_NQR_line_MHz": 2.77}, "Zn2": {"Vzz_1e21_V_per_m2": -2.9, "asymmetry": 0.04, "isotope": "67Zn", "quadrupole_coupling_size_MHz": 8.55, "highest_NQR_line_MHz": 2.56}, "Al": {"Vzz_1e21_V_per_m2": 1.12, "asymmetry": 0.84, "Vzz_axis": "along b", "isotope": "27Al", "quadrupole_coupling_size_MHz": 3.95, "highest_NQR_line_MHz": 1.07}}}, "ground_state": {"method": "r²SCAN", "program": "our DFT code", "energy_above_hull_meV_per_atom": 61, "magnetic_order": "none"}, "notes_on_the_results": {"notes": ["By Löwdin's projections, Al's p orbital along the axis of Vzz holds 0.95 electrons, and the two across it 0.89 each on average. These counts move charge from anions to cations, so they compare only between sites with like neighbours, and to about 0.03 electron. In our tests an imbalance of under 0.2 electron followed the gradient poorly.", "At Sr, Pd, Zn1 and Zn2, a coarser mesh of k-points may change the gradient by up to a quarter, or by 0.04 × 10²¹ V/m² where it is small.", "Where the asymmetry is near 1, Vzz's sign and axis say little."]}, "run_times": {"this_property": ["Our DFT code, r²SCAN single point with electric field gradients (5 atoms, 3,840 k-points): 20 s on 16 vCPUs (AMD EPYC).", "Our DFT code, r²SCAN single point with electric field gradients (5 atoms, 1,944 k-points): 43 s on 4 vCPUs (AMD EPYC).", "Our DFT code, r²SCAN single point (5 atoms, 864 k-points): 24 s on 4 vCPUs (AMD EPYC).", "Together these used 9.8 vCPU-minutes."]}}